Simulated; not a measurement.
{"formula": "Co2CrGa", "space_group": "Fm-3m", "property": "magnetic moments under pressure", "method": {"name": "r²SCAN, from cells of slightly less and more volume with the shape and atoms relaxed, at 0 K", "program": "dft", "known_error": "In our tests of r²SCAN on three strongly magnetic metals, the net moment's fall with pressure was within 12% of the measured one in two of them, but three times too small in YFe₂, and in 29 crystals whose d ln m/d ln V was 1 or more, another meta-GGA found no magnetic order in half, and typically differed by a factor of two in the rest."}, "notes": ["The remaining notes are on the crystal's structure and ground state.", "r²SCAN puts the magnetic metals Cr, Fe and Co too low in energy beside many of their compounds, so one that has been made can seem unstable, most of all where that element is among its competing phases.", "r²SCAN can give a metal moments that are too large, or that the real one lacks, and can choose the wrong order."], "caution": "The crystal's structure or ground state is in some doubt; see the notes after the results.", "values": {"log_moment_slope_with_log_volume": 0.61, "hydrostatic_bulk_modulus_GPa": 215}, "structure": {"cell": {"a": 5.674}, "sites": [["Co", "8c", 0.25, 0.25, 0.25], ["Cr", "4a", 0, 0, 0], ["Ga", "4b", 0.5, 0.5, 0.5]], "relaxed_in": "r²SCAN", "starting_structure": "a measured one from the Crystallography Open Database"}, "ground_state": {"method": "r²SCAN", "program": "dft", "energy_above_hull_meV_per_atom": 35, "magnetic_order": "ferromagnetic"}, "notes_on_the_results": {"notes": ["With 2% less and more volume (steps of 0.02 in ln V), and the shape and atoms relaxed, in the same magnetic order, the pressure changes by +4.52 and −4.10 GPa, which is a bulk modulus of 215 GPa.", "The integral of the spin density's size, which is 0.95 μB per atom, changes by −1.16% when squeezed and by +1.28% when stretched, so d ln m/d ln V is 0.61. The net moment changes by −0.019 and +0.023 μB per formula unit.", "The remaining notes are on the crystal's structure and ground state.", "Its volume ends 7% smaller than in the measured structure from which it began, which is beyond the usual error."]}, "run_times": {"this_property": ["r²SCAN relaxation in a fixed cell, 3 runs (4 atoms, 17×17×17 k-mesh, spin-polarised, 1 step): 15 to 19 s each on 16 vCPUs (AMD EPYC), summing to 51 s."]}}